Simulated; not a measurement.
{"formula": "Sr3MgGe2", "space_group": "Ibam", "property": "spin–orbit splittings at the band edges", "method": {"name": "r²SCAN with spin–orbit coupling", "program": "dft", "known_error": "In our tests on 11 semiconductors with no atom heavier than tellurium, r²SCAN's split-off energies were typically 5% under the measured ones (in Carrier and Wei, arXiv:cond-mat/0403409), while its gaps are usually too narrow, and its spin splittings have had only one test against measurement (Sakano et al., arXiv:1205.3005)."}, "notes": ["The bands, and so the gap, were made self-consistent with spin–orbit coupling, with no atom moved.", "The crystal has an inversion, which with time reversal keeps every level twofold, so no band's spins are split.", "Coordinates of k are in the reciprocal axes of the conventional cell."], "values": {"r²SCAN_gap_without_the_coupling_eV": 0.71, "r²SCAN_gap_with_the_coupling_eV": 0.71, "valence_top_at": "Γ", "conduction_bottom_at": "near k = (0, 1, 0.18)", "valence_spin_splitting_meV": 0, "valence_spin_splitting_coefficient_α_eV_Å": 0, "conduction_spin_splitting_meV": 0, "conduction_spin_splitting_coefficient_α_eV_Å": 0}, "structure": {"cell": {"a": 7.493, "b": 14.792, "c": 6.805}, "sites": [["Sr", "4a", 0, 0, 0.25], ["Sr", "8j", 0.1779, 0.3161, 0], ["Mg", "4b", 0.5, 0, 0.25], ["Ge", "8j", 0.2195, 0.6097, 0]], "relaxed_in": "r²SCAN", "starting_structure": "a calculated one from the Alexandria database"}, "ground_state": {"method": "r²SCAN", "program": "dft", "energy_above_hull_meV_per_atom": 70, "magnetic_order": "none"}, "notes_on_the_results": {"notes": ["Without the coupling, neither edge is a threefold level that lies clear of the other bands, so no split-off energy is given.", "The remaining notes are on the crystal's structure and ground state.", "At its size, the gap in r²SCAN is typically 20 to 40% too narrow, by our tests, and can be under half the real one."]}, "run_times": {"this_property": ["r²SCAN+SOC single point with band energies (12 atoms, 48 k-points, with a search for the band edges over many further k-points): 19 s on 16 vCPUs (AMD EPYC)."]}}